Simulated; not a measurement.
{"formula": "V3Co20B6", "space_group": "Fm-3m", "property": "shifts of the vibrations at Γ with pressure", "method": {"name": "harmonic modes at Γ, from force constants by displacements in r²SCAN, in cells with 2% less and more volume, with the shape and atoms relaxed, in the same magnetic order", "program": "The DFT code, with our own scripts for the modes and their slopes", "known_error": "In our only test on a metal, Sb, the slope was nearly twice the measured one, while in 14 insulators without moments, half of 62 measured slopes, all under 10 cm⁻¹ per GPa, were met within 0.4."}, "notes": ["A Grüneisen parameter is −d ln ν/d ln V, and a slope is that times the frequency over the bulk modulus, both at zero pressure and 0 K.", "In our tests, two codes' Grüneisen parameters differed by up to 0.15 for lines above 170 cm⁻¹, and mostly by up to 0.4 for those from 90 to 150, and none under 90 was compared. For a line near 90 cm⁻¹ that pressure softens fast, they were −5.9 and −4.4.", "In our tests on 20 non-magnetic metals in r²SCAN, 1.5 times the k-points along each axis changed the highest line's Grüneisen parameter by 3% or less in 18, and by 10 and 14% in the other two.", "The k-points can move a metal's low modes far: in our tests a denser mesh raised one by half in one metal, and made a large imaginary one real in another.", "The remaining notes are on the crystal's structure and ground state.", "r²SCAN puts the magnetic metals Cr, Fe and Co too low in energy beside many of their compounds, so one that has been made can seem unstable, most of all where that element is among its competing phases.", "r²SCAN can give a metal moments that are too large, or that the real one lacks, and can choose the wrong order."], "caution": "Some of these results are doubtful; see the notes after them.", "values": {"highest_mode_slope_cm-1_per_GPa": 4.3, "highest_mode_gruneisen_parameter": 1.73, "least_gruneisen_parameter_of_modes_from_50_cm-1": 0.9, "modes": [{"frequency_cm-1": 126, "symmetry": "T1u", "allowed_in": "infrared", "gruneisen_parameter": 2.1, "slope_cm-1_per_GPa": 1.1, "kinetic_energy_and_motion": "Co 55%, V 42%"}, {"frequency_cm-1": 154, "symmetry": "T1g", "allowed_in": "neither Raman nor infrared", "gruneisen_parameter": 1.4, "slope_cm-1_per_GPa": 0.9, "kinetic_energy_and_motion": "Co 98%"}, {"frequency_cm-1": 154, "symmetry": "T2g", "allowed_in": "Raman", "gruneisen_parameter": 0.9, "slope_cm-1_per_GPa": 0.6, "kinetic_energy_and_motion": "Co 64%, V 36%"}, {"frequency_cm-1": 160, "symmetry": "Eu", "allowed_in": "neither Raman nor infrared", "gruneisen_parameter": 1.5, "slope_cm-1_per_GPa": 1.0, "kinetic_energy_and_motion": "Co 100%"}, {"frequency_cm-1": 182, "symmetry": "T2u", "allowed_in": "neither Raman nor infrared", "gruneisen_parameter": 1.62, "slope_cm-1_per_GPa": 1.2, "kinetic_energy_and_motion": "Co 99%"}, {"frequency_cm-1": 184, "symmetry": "A2u", "allowed_in": "neither Raman nor infrared", "gruneisen_parameter": 1.79, "slope_cm-1_per_GPa": 1.4, "kinetic_energy_and_motion": "Co 100%"}, {"frequency_cm-1": 186, "symmetry": "Eg", "allowed_in": "Raman", "gruneisen_parameter": 1.29, "slope_cm-1_per_GPa": 1.0, "kinetic_energy_and_motion": "Co 90%"}, {"frequency_cm-1": 197, "symmetry": "T1u", "allowed_in": "infrared", "gruneisen_parameter": 1.6, "slope_cm-1_per_GPa": 1.3, "kinetic_energy_and_motion": "Co 53%, V 45%"}, {"frequency_cm-1": 201, "symmetry": "T2g", "allowed_in": "Raman", "gruneisen_parameter": 1.49, "slope_cm-1_per_GPa": 1.3, "kinetic_energy_and_motion": "Co 93%"}, {"frequency_cm-1": 216, "symmetry": "T1u", "allowed_in": "infrared", "gruneisen_parameter": 1.58, "slope_cm-1_per_GPa": 1.4, "kinetic_energy_and_motion": "Co 73%, V 24%"}, {"frequency_cm-1": 216, "symmetry": "T1g", "allowed_in": "neither Raman nor infrared", "gruneisen_parameter": 1.7, "slope_cm-1_per_GPa": 1.6, "kinetic_energy_and_motion": "Co 95%"}, {"frequency_cm-1": 225, "symmetry": "T1g", "allowed_in": "neither Raman nor infrared", "gruneisen_parameter": 2.03, "slope_cm-1_per_GPa": 1.9, "kinetic_energy_and_motion": "Co 97%"}, {"frequency_cm-1": 226, "symmetry": "T2u", "allowed_in": "neither Raman nor infrared", "gruneisen_parameter": 1.89, "slope_cm-1_per_GPa": 1.8, "kinetic_energy_and_motion": "Co 100%"}, {"frequency_cm-1": 238, "symmetry": "T2g", "allowed_in": "Raman", "gruneisen_parameter": 2.07, "slope_cm-1_per_GPa": 2.1, "kinetic_energy_and_motion": "Co 61%, V 39%"}, {"frequency_cm-1": 243, "symmetry": "A2g", "allowed_in": "neither Raman nor infrared", "gruneisen_parameter": 1.92, "slope_cm-1_per_GPa": 1.9, "kinetic_energy_and_motion": "Co 100%"}, {"frequency_cm-1": 254, "symmetry": "A2u", "allowed_in": "neither Raman nor infrared", "gruneisen_parameter": 1.97, "slope_cm-1_per_GPa": 2.1, "kinetic_energy_and_motion": "Co 100%"}, {"frequency_cm-1": 254, "symmetry": "T1u", "allowed_in": "infrared", "gruneisen_parameter": 2.14, "slope_cm-1_per_GPa": 2.3, "kinetic_energy_and_motion": "Co 55%, V 42%"}, {"frequency_cm-1": 254, "symmetry": "Eu", "allowed_in": "neither Raman nor infrared", "gruneisen_parameter": 1.93, "slope_cm-1_per_GPa": 2.1, "kinetic_energy_and_motion": "Co 100%"}, {"frequency_cm-1": 258, "symmetry": "A1g", "allowed_in": "Raman", "gruneisen_parameter": 1.77, "slope_cm-1_per_GPa": 1.9, "kinetic_energy_and_motion": "Co 96%"}, {"frequency_cm-1": 274, "symmetry": "T1u", "allowed_in": "infrared", "gruneisen_parameter": 1.86, "slope_cm-1_per_GPa": 2.1, "kinetic_energy_and_motion": "Co 67%, V 33%"}, {"frequency_cm-1": 277, "symmetry": "Eg", "allowed_in": "Raman", "gruneisen_parameter": 1.17, "slope_cm-1_per_GPa": 1.4, "kinetic_energy_and_motion": "Co 96%"}, {"frequency_cm-1": 277, "symmetry": "T2g", "allowed_in": "Raman", "gruneisen_parameter": 1.38, "slope_cm-1_per_GPa": 1.6, "kinetic_energy_and_motion": "Co 90%"}, {"frequency_cm-1": 284, "symmetry": "T2u", "allowed_in": "neither Raman nor infrared", "gruneisen_parameter": 1.72, "slope_cm-1_per_GPa": 2.0, "kinetic_energy_and_motion": "Co 93%"}, {"frequency_cm-1": 300, "symmetry": "T2g", "allowed_in": "Raman", "gruneisen_parameter": 1.98, "slope_cm-1_per_GPa": 2.5, "kinetic_energy_and_motion": "Co 90%"}, {"frequency_cm-1": 301, "symmetry": "T1u", "allowed_in": "infrared", "gruneisen_parameter": 1.89, "slope_cm-1_per_GPa": 2.4, "kinetic_energy_and_motion": "Co 97%"}, {"frequency_cm-1": 310, "symmetry": "A1g", "allowed_in": "Raman", "gruneisen_parameter": 1.35, "slope_cm-1_per_GPa": 1.8, "kinetic_energy_and_motion": "Co 97%"}, {"frequency_cm-1": 317, "symmetry": "Eg", "allowed_in": "Raman", "gruneisen_parameter": 2.0, "slope_cm-1_per_GPa": 2.7, "kinetic_energy_and_motion": "Co 100%"}, {"frequency_cm-1": 471, "symmetry": "T1u", "allowed_in": "infrared", "gruneisen_parameter": 2.28, "slope_cm-1_per_GPa": 4.5, "kinetic_energy_and_motion": "B 91%; stretches Co–B"}, {"frequency_cm-1": 471, "symmetry": "A1g", "allowed_in": "Raman", "gruneisen_parameter": 2.5, "slope_cm-1_per_GPa": 5.0, "kinetic_energy_and_motion": "B 94%; stretches Co–B"}, {"frequency_cm-1": 486, "symmetry": "Eg", "allowed_in": "Raman", "gruneisen_parameter": 1.99, "slope_cm-1_per_GPa": 4.1, "kinetic_energy_and_motion": "B 86%; stretches Co–B"}, {"frequency_cm-1": 569, "symmetry": "T2g", "allowed_in": "Raman", "gruneisen_parameter": 1.82, "slope_cm-1_per_GPa": 4.3, "kinetic_energy_and_motion": "B 98%; stretches Co–B"}, {"frequency_cm-1": 579, "symmetry": "T1u", "allowed_in": "infrared", "gruneisen_parameter": 1.82, "slope_cm-1_per_GPa": 4.4, "kinetic_energy_and_motion": "B 93%; stretches Co–B"}, {"frequency_cm-1": 586, "symmetry": "T1g", "allowed_in": "neither Raman nor infrared", "gruneisen_parameter": 1.57, "slope_cm-1_per_GPa": 3.9, "kinetic_energy_and_motion": "B 91%; stretches Co–B"}, {"frequency_cm-1": 591, "symmetry": "T2u", "allowed_in": "neither Raman nor infrared", "gruneisen_parameter": 1.73, "slope_cm-1_per_GPa": 4.3, "kinetic_energy_and_motion": "B 92%; stretches Co–B"}], "bulk_modulus_GPa": 238}, "structure": {"cell": {"a": 10.376}, "sites": [["V", "4a", 0, 0, 0], ["V", "8c", 0.25, 0.25, 0.25], ["Co", "32f", 0.3804, 0.3804, 0.3804], ["Co", "48h", 0, 0.1717, 0.1717], ["B", "24e", 0.2723, 0, 0]], "relaxed_in": "r²SCAN", "starting_structure": "a calculated one from the Materials Project"}, "ground_state": {"method": "r²SCAN", "program": "dft", "energy_above_hull_meV_per_atom": 66, "magnetic_order": "ferrimagnetic"}, "notes_on_the_results": {"notes": ["If it's really a metal, free electrons largely hide the infrared lines.", "A separate calculation of its harmonic spectrum, by frozen waves, found no imaginary mode at its own wavevectors."]}, "run_times": {"this_property": ["r²SCAN relaxation in a fixed cell, 3 runs (29 atoms, 7×7×7 k-mesh, spin-polarised): from 45 s (3 steps) to 59 s (4 steps) on 16 vCPUs (AMD EPYC), summing to 2.6 min.", "r²SCAN finite-difference Γ-point phonons with their ground state, 3 runs (29 atoms, 7×7×7 k-mesh, spin-polarised): 40 to 57 min each on 16 vCPUs (Intel Xeon), summing to 2.3 h.", "Together these used 37 vCPU-hours."]}}